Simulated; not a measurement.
{"formula": "Ag2MnTi2S6", "space_group": "P-31m", "property": "electric field gradients and quadrupole couplings", "method": {"name": "r²SCAN", "program": "dft", "known_error": "In our tests on 74 crystals, none a known magnet or with a U, 83 quadrupole couplings lay typically 10% from the measured ones, but small ones can be far off, and in four salts with nearly degenerate d orbitals Fe's Mössbauer splittings were mostly 1.6 to 3 times too large."}, "notes": ["The gradients are for atoms at rest. Vzz is the tensor's principal value of largest size. A coupling is the size of eQVzz/h, for the isotope's tabulated quadrupole moment Q (Stone, IAEA, INDC(NDS)-0833, 2021).", "The gradients are those of the magnetic state, whose order, uneven filling of the orbitals or slight distortion can give a site a gradient or an asymmetry that the structure's symmetry forbids. Where it makes a site's atoms differ, the largest is given. An NQR line leaves out the hyperfine field of that order, which would split it.", "The remaining notes are on the crystal's structure and ground state.", "r²SCAN can choose the wrong magnetic order, or give one to a crystal that really has none."], "caution": "The crystal's structure or ground state is in some doubt; see the notes after the results.", "values": {"sites": {"Ag": {"Vzz_1e21_V_per_m2": -1.61, "asymmetry": 0.0}, "Mn": {"Vzz_1e21_V_per_m2": 0.56, "asymmetry": 0.25, "Vzz_axis": "at 54° to its shortest bond (to S)", "isotope": "55Mn", "quadrupole_coupling_size_MHz": 4.43, "highest_NQR_line_MHz": 1.31}, "Ti": {"Vzz_1e21_V_per_m2": -0.43, "asymmetry": 0.09, "isotope": "49Ti", "quadrupole_coupling_size_MHz": 2.55, "highest_NQR_line_MHz": 0.547}, "S": {"Vzz_1e21_V_per_m2": -2.92, "asymmetry": 0.61, "isotope": "33S", "quadrupole_coupling_size_MHz": 4.91, "highest_NQR_line_MHz": 2.6}}}, "structure": {"cell": {"a": 6.156, "c": 6.41}, "sites": [["Ag", "2c", "1/3", "2/3", 0], ["Mn", "1b", 0, 0, 0.5], ["Ti", "2d", "1/3", "2/3", 0.5], ["S", "6k", 0.3399, 0, 0.2846]], "relaxed_in": "r²SCAN", "starting_structure": "a calculated one from the Alexandria database"}, "ground_state": {"method": "r²SCAN", "program": "dft", "energy_above_hull_meV_per_atom": 30, "magnetic_order": "antiferromagnetic"}, "notes_on_the_results": {"notes": ["By Löwdin's projections, Mn's d orbitals hold 5.37 electrons, and dxy + dx²−y² − (dxz + dyz)/2 − dz² is +0.05, with z along the axis of Vzz. These counts move charge from anions to cations, so they compare only between sites with like neighbours, and to about 0.03 electron. A positive imbalance makes Vzz more positive, but uneven p orbitals, which aren't counted, often outweigh it.", "The remaining notes are on the crystal's structure and ground state.", "The crystal's relaxation moved far from the starting structure.", "The crystal's relaxation began in space group C2/m with 11 atoms in the primitive cell, and ended within 0.03 Å of the higher symmetry of space group P-31m.", "Calculated moments can open a gap as narrow as this crystal's in one that is really a metal, as r²SCAN's do in TaSe₂, though a real gap may also be wider."]}, "run_times": {"this_property": ["r²SCAN single point with electric field gradients (22 atoms, 96 k-points, spin-polarised): 69 s on 16 vCPUs (AMD EPYC).", "r²SCAN single point (22 atoms, 96 k-points, spin-polarised): 79 s on 16 vCPUs (AMD EPYC).", "Together these used 39 vCPU-minutes."]}}